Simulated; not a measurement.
{"property": "capture of carriers at a defect's level", "host": "Hf₀.₅Zr₀.₅O₂ in hafnia's polar orthorhombic form, with Hf and Zr in alternate (001) planes", "formula": "HfZrO4", "space_group": "Pc", "defect": "Al on a site of Hf next to a vacancy of O", "symbol": "Al_Hf–v_O", "level": "(+2/+1)", "lies_on": "site 2 of O's 4 kinds (2 Hf and 1 Zr at a mean 2.11 Å in the crystal)", "method": "Every value is calculated by DFT, and not measured, in our plane-wave PAW DFT code. Each is under its method's name: the screened hybrid HSE06; DD-r²SCAN, which is r²SCAN with a share of 1/ε∞ = 0.205 of unscreened exact exchange; the middle-range hybrid HISS; or plain r²SCAN, whose gap is too narrow. The cell has 144 sites, on r²SCAN's lattice, with one mean-value k-point and smooth cutoffs centred on 510 eV (HSE06 and HISS) and 540 eV (DD-r²SCAN and r²SCAN). Each charge's start came from a search of many sites, shapes and spins in r²SCAN and HSE06, on an earlier build. HSE06 relaxed those starts. To find two states that a downhill path joins, one charge's structure is then given the other charge and relaxed. Each method relaxed both states at those spins, and followed each along the line through the minima, with closed shells kept unpolarised. Lower electronic states were searched for at both minima's structures, and not at the other points. The points take a looser SCF tolerance than the default, which moved a test's energy by under 0.2 meV. Where the carrier leaves its orbital on the defect, the difference of the two curves is extended as a straight line. Levels have Kumagai and Oba's correction (Phys. Rev. B 89, 195205), and count from that method's own band edges. The ions beyond the cell are added, as a second vibration that a point charge displaces, to the relaxation energies, Huang–Rhys factors, light, barriers and cross-sections. Cross-sections follow Alkauskas, Yan and Van de Walle (Phys. Rev. B 90, 075202), on each method's anharmonic curves. All take HSE06's electron–phonon coupling with the bands within 26 meV of the edge, uncorrected for the cell's charge, and a point charge's Sommerfeld factor at HSE06's harmonic mean mass. That analysis is by our own code. There is no spin–orbit coupling, dispersion term, vibrational entropy or narrowing of the gap by vibrations.", "lab_check": {"result": "This kind missed most of the marks that were set before it was compared with measurements. Only its levels passed. The figures are HSE06's, mostly for Si, Ge and GaN, and no gate oxide or silicon nitride was checked.", "levels": "Passed in HSE06 and DD-r²SCAN, and missed in the other two. 55 of 57 were found, and missed by 0.13 eV on average (10% of the gap), and by up to 0.67. DD-r²SCAN's missed by 0.13, HISS's by 0.18 and r²SCAN's by 0.28. Differences within a host missed by 0.14 eV, which is 90% of their mean size, though those over 0.2 eV had the right sign in 93% of pairs. The only three in oxides (Ga₂O₃ and ZnO) were all about 0.4 eV too shallow (34 to 71% of their depth). HSE06's gaps of GaN and AlN are 8% too narrow, and the other hybrids' 5 to 16% too wide. Oxides' gaps may be further off.", "relaxation_energies": "Missed. 20 were too large by 0.17 eV on average (53% of the measured mean), as an offset and not a factor, and the other hybrids' were larger still. In GaN about 0.07 eV of that comes from how the measured ones are defined. Changes within a host were good to 28%, and those over 0.1 eV had the right sign in 96% of pairs. Ten phonon energies were 37% too low, largely as they leave out the ions beyond the cell.", "light": "Missed. All 16 energies were too low, by 0.45 eV on average (17%; DD-r²SCAN's missed by 12% and HISS's by 11%) and by up to 1.3 in ZnO, though changes over 0.2 eV within a host all had the right sign. Ten widths in GaN were within 11% on average, but their order was unreliable.", "cross_sections": "Missed badly. 30 of 44 got a value. The 16 that release under three times their relaxation energy were off by a median factor of 10, and by up to 10⁵. The other 14 were off by a median factor of about 6,000, and by up to 10¹⁰ or more, nearly all too low, as were all 7 at attractive centres.", "barriers": "Missed. The cross-sections' own had a value for only 11, which missed by 0.02 eV on average, or as much as their size. Of the 16 classical barriers on the curves, 8 were under 0.1 eV, and the rest were 0.12 to 2.3 eV. So a high barrier or a small cross-section here doesn't show that the real capture is slow."}, "known_error": "A random sample, of 69 levels of 25 defects, was repeated in HSE06 in a cell about twice as large, at one k-point. In gaps over 2 eV the levels moved by 0.3% of the gap on average, the relaxation energies by 1.5% of their mean and the barriers by 5% of theirs. In narrower gaps those were 1.3%, 7% and 27%, the last mostly in a few cases. Cross-sections typically moved under twofold, but at worst by over 10⁵ (in Ge). By the later, fuller set of those repeats, about one in nine distances between the minima, and one in seven Huang–Rhys factors, moved by 10% or more. Searching 26 crossings in all coordinates changed their barriers by about 20% of their mean, and lowered 5 by over 0.1 eV. In a small cell, VASP's HSE06 repeated 172 sums of the two relaxation energies to 0.3% of their mean in the wider gaps, and to 0.5% in the narrower. In one more it ended in another electronic state, and was 55% higher. A barrier that rests on an extended curve is rough. Searching 61 defects again, with three times the random moves, found a lower state at 7 of their 183 stable charges (4%).", "definitions": "Q is the mass-weighted distance along the straight line from the higher charge's minimum (x = 0) to the lower's (x = 1). A charge's relaxation energy is its energy at the other's structure above its own minimum. Its phonon energy is from the cell's curvature along Q about that minimum, and its Huang–Rhys factor counts the phonons in its relaxation. A barrier on the curves is the least classical energy at which the two states meet, with the carrier at its band's edge. Tunnelling or a crossing off the line can make a real activation energy far lower, and a repulsive centre's field adds to it. Marcus's is (released − λ)²/4λ, for the mean relaxation energy λ, where the two are within twofold. A capture is inverted if it releases more than the final charge's relaxation energy. Light's energies are vertical ones, between the level and that band's edge. They're given where they lie in the gap and both charges keep the carrier on the defect, and don't show that it glows. A width is at half height, for a Gaussian. It takes one vibration along the line for all those in the cell, and so is narrower than they would give wherever soft and stiff ones both take part. A cross-section is for direct capture by many phonons alone, into one final structure, and is the coefficient over √(3kT/m), with the density-of-states mass. It leaves out capture through excited or hydrogen-like states, other vibrations, Auger capture and light, so a real one can be far larger. The carrier is taken to be in its band, though many oxides trap holes by themselves. A host's atom between the sites, with an empty site beside it, has sometimes just swung aside by about 1 Å, with its bonds whole. A small v is a vacancy.", "notes_with_values_in_HSE06_unless_they_name_another_method": ["In this host HSE06 traps a hole with no defect, about 0.35 eV from its band's edge. So a defect binds one only by as much as its level is deeper than that.", "Some of these results are doubtful; see the notes after them."], "band_gap_eV": {"HSE06": 5.62, "DD-r²SCAN": 6.33, "HISS": 6.49, "r²SCAN": 4.47}, "level_above_valence_band_eV": {"HSE06": 0.38, "DD-r²SCAN": 0.78, "HISS": 0.88, "r²SCAN": -0.2}, "distance_between_the_minima_u½Å": {"HSE06": 2.7, "DD-r²SCAN": 2.82, "HISS": 2.95, "r²SCAN": 1.81}, "longest_move_of_an_atom_Å": {"HSE06": 0.16, "DD-r²SCAN": 0.17, "HISS": 0.17, "r²SCAN": 0.09}, "part_of_each_relaxation_energy_from_ions_beyond_the_cell_eV": 0.29, "states": [{"charge": 2, "net_spin_μB": 1, "structure_in_HSE06": "One Al lies 0.60 Å from a 7-fold site of Hf, with 5 O at 1.82 to 1.94 Å. A 3-fold site of O is empty, 2.54 Å from the Al.", "relaxation_is_a_rough_one_from_an_extended_curve_in": "HSE06, DD-r²SCAN and r²SCAN", "relaxation_energy_eV": {"HSE06": 0.94, "DD-r²SCAN": 1.1, "HISS": 1.28, "r²SCAN": 0.61}, "phonon_energy_meV": {"HSE06": 30, "DD-r²SCAN": 31, "HISS": 32, "r²SCAN": 22}, "Huang_Rhys_factor": {"HSE06": 25.0, "DD-r²SCAN": 30.0, "HISS": 35.0, "r²SCAN": 18.0}}, {"charge": 1, "net_spin_μB": 0, "structure_in_HSE06": "One Al lies 0.58 Å from a 7-fold site of Hf, with 5 O at 1.82 to 1.94 Å. A 3-fold site of O is empty, 2.54 Å from the Al.", "relaxation_energy_eV": {"HSE06": 1.23, "DD-r²SCAN": 1.31, "HISS": 1.41, "r²SCAN": 0.76}, "phonon_energy_meV": {"HSE06": 34, "DD-r²SCAN": 34, "HISS": 34, "r²SCAN": 35}, "Huang_Rhys_factor": {"HSE06": 31.0, "DD-r²SCAN": 34.0, "HISS": 36.0, "r²SCAN": 17.0}}], "electron_capture": {"reaction": "Al_Hf–v_O(+2) + e⁻ → Al_Hf–v_O(+1)", "centre": "attractive", "energy_released_eV": {"HSE06": 5.24, "DD-r²SCAN": 5.55, "HISS": 5.62, "r²SCAN": 4.67}, "barrier_on_the_curves_eV": {"HSE06": "over 2.5", "DD-r²SCAN": "over 2.5", "HISS": "over 2.5", "r²SCAN": "over 2.5"}, "Marcus's_barrier_eV": {"HSE06": "over 2.5", "DD-r²SCAN": "over 2.5", "HISS": "over 2.5", "r²SCAN": "over 2.5"}, "emitted_light_eV": {"HSE06": 4.0, "DD-r²SCAN": 4.24, "HISS": 4.2, "r²SCAN": 3.91}, "its_width_at_0_K_eV": {"HSE06": 0.56, "DD-r²SCAN": 0.56, "HISS": 0.57, "r²SCAN": 0.52}, "doubts_on_the_cross_section": "In HSE06 the capture releases over three times its relaxation energy, where one vibration gives far too little, and other routes usually take over. An attractive centre often captures much faster through its hydrogen-like states.", "direct_multiphonon_cross_section_at_300_K_cm²": {"HSE06": "under 1e-24", "DD-r²SCAN": "under 1e-24", "HISS": "under 1e-24", "r²SCAN": "under 1e-24"}, "in_HSE06": {"coupling_eV_per_u½Å": 0.0043, "coupling_taken_at": "Al_Hf–v_O(+2)", "Sommerfeld_factor_at_300_K": 18.0}}, "hole_capture": {"reaction": "Al_Hf–v_O(+1) + h⁺ → Al_Hf–v_O(+2)", "centre": "repulsive", "energy_released_eV": {"HSE06": 0.38, "DD-r²SCAN": 0.78, "HISS": 0.88, "r²SCAN": -0.2}, "barrier_rests_on_an_extended_curve_in": "DD-r²SCAN, HISS and r²SCAN", "barrier_on_the_curves_eV": {"DD-r²SCAN": 0.03, "HISS": 0.04}, "Marcus's_barrier_eV": {"HSE06": 0.11, "DD-r²SCAN": 0.04, "HISS": 0.04, "r²SCAN": 0.29}, "absorbed_light_that_frees_the_carrier_eV": {"HSE06": 1.62, "DD-r²SCAN": 2.09, "HISS": 2.29, "r²SCAN": 0.56}, "direct_multiphonon_cross_section_at_300_K_cm²": {"HSE06": 1.5e-17, "DD-r²SCAN": 2.4e-16, "HISS": 1.5e-16, "r²SCAN": 3.1e-21}, "its_range_among_the_hybrids_in_decades": 1.2, "in_HSE06": {"coupling_eV_per_u½Å": 0.04, "coupling_taken_at": "Al_Hf–v_O(+2)", "Sommerfeld_factor_at_300_K": 0.016, "coefficient_at_300_K_cm³_per_s": 1.1e-10, "cross_section_cm²": {"150 K": 1.2e-18, "450 K": 5.1e-17}, "its_activation_energy_near_300_K_eV": 0.09}}, "agreement_between_methods": {"the_level_lies": {"in the gap's lower half": "HSE06, DD-r²SCAN and HISS", "outside the gap": "r²SCAN"}, "the_lower_barrier_on_the_curves_is": {"the hole's": "HSE06, DD-r²SCAN, HISS and r²SCAN"}, "the_electron's_capture_is": {"inverted": "HSE06, DD-r²SCAN, HISS and r²SCAN"}, "the_hole's_capture_is": {"not inverted": "HSE06, DD-r²SCAN, HISS and r²SCAN"}, "range_of_λ_among_the_hybrids_as_percent_of_its_mean": 21}, "atoms_in_HSE06": {"orbital_that_takes_the_carrier": "By Löwdin's projections at x = 0.5 and one k-point, which can make like atoms differ, it has 57% on O10 (mostly p), 12% on O9 (mostly p) and 7% on O11 (mostly p), and 94% on the half of the atoms that is furthest from the defect.", "bonds_and_near_distances_that_change_most_Å_from_+2_to_+1": ["O10–Zr4 2.151 → 2.016", "O10–Hf2 2.230 → 2.100", "Zr4–O12 2.140 → 2.265", "O9–Zr3 2.265 → 2.157", "Zr2–O10 2.304 → 2.205", "O13–Hf2 2.195 → 2.290"], "shortest_distances_between_a_vacancy's_neighbours_Å": ["Zr–Hf 3.79 → 3.80 (3.43 in the perfect crystal)", "Zr–Al 4.34 → 4.34 (3.72 in the perfect crystal)", "Hf–Al 4.38 → 4.40 (3.77 in the perfect crystal)"], "columns": "atom | place at x = 0, in Å from the defect's middle | move to x = 1, in Å | moments at x = 0 and 1, in μB | Bader charges likewise", "nearest_atoms": ["Al1 | 0.65 -0.94 0.55 | -0.01 -0.03 -0.03 | 0.00 0.00 | 2.57 2.57", "O1 | 1.65 -2.10 1.54 | 0.00 -0.01 -0.01 | 0.00 0.00 | -1.47 -1.48", "O2 | 0.80 0.22 2.01 | -0.01 -0.01 -0.02 | 0.00 0.00 | -1.46 -1.46", "O3 | -0.89 -1.75 1.26 | 0.00 -0.01 0.01 | 0.00 0.00 | -1.48 -1.48", "O4 | 1.68 0.30 -0.46 | -0.01 -0.01 -0.01 | 0.00 0.00 | -1.49 -1.50", "O5 | 1.24 -2.06 -0.93 | -0.01 -0.03 -0.02 | 0.00 0.00 | -1.47 -1.48", "O6 | -1.33 2.98 -1.07 | 0.00 0.00 0.00 | 0.00 0.00 | -1.41 -1.41", "Hf1 | -2.57 2.01 0.27 | 0.00 0.00 0.00 | 0.00 0.00 | 2.75 2.75", "Zr1 | -0.02 2.05 -2.52 | 0.00 0.00 -0.01 | 0.00 0.00 | 2.71 2.71", "O7 | -3.16 0.30 -0.59 | -0.01 0.01 0.00 | 0.00 0.00 | -1.38 -1.39", "O8 | -1.79 0.91 1.86 | 0.00 0.00 0.00 | 0.00 0.00 | -1.36 -1.37", "Zr2 | -0.03 -3.01 -2.27 | -0.06 -0.06 -0.05 | 0.00 0.00 | 2.75 2.76", "O9 | 0.68 -4.74 -3.15 | 0.11 -0.03 0.01 | 0.11 0.00 | -1.32 -1.37", "O10 | -1.81 -4.17 -3.16 | -0.02 0.04 0.00 | 0.73 0.00 | -0.88 -1.36", "O11 | -4.42 -4.78 -3.12 | -0.07 0.00 0.00 | 0.05 0.00 | -1.35 -1.37", "Zr3 | 2.53 -5.80 -2.38 | 0.01 0.01 -0.01 | 0.00 0.00 | 2.75 2.74", "Hf2 | -2.41 -3.05 -5.00 | 0.02 -0.06 0.09 | 0.00 0.00 | 2.78 2.79", "O12 | -3.97 -7.16 -1.09 | 0.00 0.02 0.00 | 0.00 0.00 | -1.38 -1.39", "Zr4 | -2.76 -5.91 -2.34 | 0.06 0.14 -0.03 | 0.00 0.00 | 2.75 2.75", "O13 | -4.00 -2.10 -6.18 | -0.02 0.00 0.00 | 0.00 0.00 | -1.39 -1.39"]}, "curves_in_HSE06": {"columns": "x | Q in u½Å | the cell's energy in eV above its own minimum, of Al_Hf–v_O(+2) | of Al_Hf–v_O(+1). Brackets mark a point that the curve leaves out, as one charge's electrons are changing their state there or before it, and a dash one that wasn't obtained.", "points": ["-1.77 | -4.77 | 2.604 | 6.696", "-1.30 | -3.51 | 1.403 | 4.719", "-0.86 | -2.32 | 0.605 | 3.137", "-0.43 | -1.16 | 0.149 | 1.895", "0.00 | 0.00 | 0.000 | 0.949", "0.25 | 0.67 | 0.048 | 0.542", "0.50 | 1.35 | 0.184 | 0.245", "0.75 | 2.02 | 0.382 | 0.062", "1.00 | 2.70 | (0.543) | 0.000", "1.38 | 3.71 | (0.693) | 0.148", "1.75 | 4.73 | – | 0.612", "2.13 | 5.74 | – | 1.414", "2.51 | 6.76 | – | 2.617"]}, "host_crystal": {"primitive_cell_Å": ["0.0000 5.0511 0.0000", "-0.0077 0.0000 5.0781", "5.2654 0.0000 -0.0080"], "supercell_matrix": [[-2, 1, -1], [1, -2, -1], [-1, -2, 1]], "nearest_image_Å": 12.5, "means_over_directions_in_r²SCAN": {"optical_permittivity": 4.88, "static_permittivity": 23.6, "mean_longitudinal_optical_phonon_meV": 83}, "masses_of_one_band_and_valley_in_HSE06": {"electron": {"density_of_states": 1.8, "harmonic_mean": 1.8}, "hole": {"density_of_states": 2.5, "harmonic_mean": 1.7}}}, "notes_on_the_results": {"notes_with_values_in_HSE06_unless_they_name_another_method": ["This Al_Hf–v_O(+2) lies 0.15 eV above the lowest that was found at that charge, which lies on site 3 of O's 4 kinds (2 Hf and 2 Zr at a mean 2.19 Å in the crystal). The level between the two charges' lowest states, which needs a change of site, is at 0.54 eV from the valence band's edge.", "In HISS the carrier changes its orbital on the defect between the minima. The curves keep to one orbital, so barriers beyond that change are less sure.", "In r²SCAN the level lies outside the gap, so one of the two charges would give up its carrier to a band.", "With no defect, this host traps two holes in HSE06 as an O–O bond, and this level is little deeper than that, if at all. "]}, "run_times": ["HSE06 relaxation and search for lower electronic states in our DFT code, 4 runs (143 atoms): 27 to 52 s each on one H100.", "HSE06 in our DFT code: both charges' relaxations, the points of both curves, and the searches for lower electronic states (143 atoms): 226 s on one H100.", "HSE06 relaxation of the perfect supercell, and band edges in the primitive cell, in our DFT code (144 atoms): 24 s on one H200.", "HSE06 electron–phonon couplings with the band edges in our DFT code (143 atoms): 109 s on one H100.", "DD-r²SCAN in our DFT code: both charges' relaxations, the points of both curves, and the searches for lower electronic states (143 atoms): 255 s on one H100.", "DD-r²SCAN relaxation of the perfect supercell, and band edges in the primitive cell, in our DFT code (144 atoms): 24 s on one H200.", "HISS in our DFT code: both charges' relaxations, the points of both curves, and the searches for lower electronic states (143 atoms): 261 s on one H100.", "HISS relaxation of the perfect supercell, and band edges in the primitive cell, in our DFT code (144 atoms): 34 s on one H200.", "r²SCAN in our DFT code: both charges' relaxations, the points of both curves, and the searches for lower electronic states (143 atoms): 1,082 s on 32 vCPUs (AMD EPYC 9755).", "r²SCAN relaxation of the perfect supercell, and band edges in the primitive cell, in our DFT code (144 atoms): 17 s on 32 vCPUs (AMD EPYC)."]}